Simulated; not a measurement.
{"material": "Cu(001) on Ta₂Si(101) (CuAl₂ structure)", "family": "metal films on silicides and a germanide", "design": {"metal": "Cu(001)", "substrate": "Ta2Si(101)"}, "interface": "Cu(001) on Ta₂Si(101) (CuAl₂ structure)", "metal_structure": "fcc", "model": "A clean film on a clean face, at 0 K. It is strained to a common cell with at least six of its atoms to a layer, and never to a smaller one or a multiple of that, even where the two lattices match, so it usually meets the face at many different sites. The work of adhesion is the work to part them, or twice the metal's surface energy if that is less. The contact angle follows from it by the Young–Dupré equation.", "method": "r²SCAN+rVV10 with PAW at 450 eV, in the DFT code. The learned potential PET-MAD searched for the face's reconstruction and the film's placing, and DFT relaxed the lowest that it found, with the ceramic's lower half held and the film's outer layers rigid. There is no dipole correction. Each material's crystal and surface energy, and an insulator's band edges, were calculated once beforehand, and aren't among this design's timed runs.", "check_against_measurements": {"summary": "No measurement of wetting was found for these crystals, so the values are unchecked. On insulating oxides and halides, the same method's changes were 0.73 J/m² off, against 0.84 for predicting none.", "properties": {}}, "caution": "Some of these results are doubtful; see the notes after them.", "work_of_adhesion_J_per_m2": 3.9, "work_to_part_J_per_m2": 3.9, "work_to_part_before_sides_relax_J_per_m2": 4.77, "work_to_part_by_PET_MAD_J_per_m2": 3.39, "given_back_as_sides_relax_J_per_m2": {"film": 0.8, "ceramic": 0.07}, "contact_angle_degrees": 21, "metal_surface_energy_J_per_m2": 2.02, "ceramic_surface_energy_mean_of_both_faces_J_per_m2": 3.06, "first_layer_above_highest_ceramic_atom_angstrom": 1.75, "first_layer_to_nearest_ceramic_atom": {"Cu–Ta": {"least_angstrom": 2.47, "mean_angstrom": 2.65, "film_atoms": 8, "film_atoms_near_the_least": 8, "near_means_within_angstrom": 0.35}, "Cu–Si": {"least_angstrom": 2.3, "mean_angstrom": 2.61, "film_atoms": 8, "film_atoms_near_the_least": 6, "near_means_within_angstrom": 0.35}}, "in_the_top_angstrom_of_a_cell_of_the_bare_face": "1 Si and 2 Ta", "area_angstrom2": 48.9, "film_principal_strains": [-0.0015, -0.0336], "angle_as_laid_between_film_shortest_in_plane_bond_and_face_shortest_repeat_degrees": 0.0, "k_mesh": [5, 3, 1], "crystals": ["Ta₂Si is indexed in I4/mcm, with a = 6.153 Å, c = 5.041 Å, as DFT relaxed it. It started from the Materials Project's entry mp-2783, which PET-MAD relaxed first."], "structure_relaxed_by_PET_MAD": {"cell_angstrom": [[5.028, 0.0, 0.0], [2.502, 9.734, 0.0], [0.0, 0.0, 28.626]], "elements": ["Ta", "Ta", "Si", "Si", "Ta", "Ta", "Ta", "Ta", "Si", "Si", "Ta", "Ta", "Ta", "Ta", "Si", "Si", "Ta", "Ta", "Ta", "Ta", "Si", "Si", "Ta", "Ta", "Ta", "Ta", "Si", "Si", "Ta", "Ta", "Ta", "Ta", "Si", "Si", "Ta", "Ta", "Cu", "Cu", "Cu", "Cu", "Cu", "Cu", "Cu", "Cu", "Cu", "Cu", "Cu", "Cu", "Cu", "Cu", "Cu", "Cu", "Cu", "Cu", "Cu", "Cu", "Cu", "Cu", "Cu", "Cu", "Cu", "Cu", "Cu", "Cu", "Cu", "Cu", "Cu", "Cu"], "positions_angstrom": [[4.283, 3.185, 5.583], [3.02, 8.052, 5.583], [1.822, 2.457, 5.5], [5.587, 7.324, 5.5], [3.151, 0.211, 6.112], [1.888, 5.078, 6.112], [0.558, 0.839, 7.254], [4.323, 5.706, 7.254], [5.666, 3.444, 7.668], [4.403, 8.31, 7.668], [3.126, 2.754, 7.96], [6.89, 7.62, 7.96], [3.117, 0.24, 9.278], [1.854, 5.107, 9.278], [4.363, 4.405, 9.57], [3.1, 9.272, 9.57], [0.628, 2.134, 9.935], [4.392, 7.001, 9.935], [3.065, 2.749, 11.175], [6.83, 7.617, 11.174], [4.391, 0.494, 11.565], [3.13, 5.359, 11.565], [5.635, 4.637, 11.893], [4.369, 9.505, 11.892], [0.638, 2.17, 13.173], [4.403, 7.035, 13.17], [3.114, 1.432, 13.467], [1.86, 6.302, 13.465], [3.21, 4.039, 13.843], [6.963, 8.91, 13.842], [5.656, 4.68, 15.136], [4.36, 9.555, 15.145], [1.912, 2.411, 15.645], [5.689, 7.261, 15.611], [4.454, 1.669, 15.623], [3.227, 6.549, 15.617], [8.005, 10.628, 17.808], [10.406, 10.722, 17.592], [10.871, 13.698, 16.662], [9.753, 15.559, 17.786], [9.525, 18.536, 16.672], [8.155, 13.131, 17.529], [12.364, 15.526, 17.632], [12.029, 18.035, 17.521], [6.456, 9.476, 19.418], [8.991, 9.466, 19.593], [9.134, 11.958, 19.489], [8.74, 14.359, 19.571], [8.597, 16.853, 19.445], [11.635, 11.96, 19.374], [11.247, 14.313, 19.427], [11.124, 16.792, 19.449], [7.609, 10.715, 21.346], [10.123, 10.715, 21.346], [10.12, 13.148, 21.346], [10.117, 15.582, 21.346], [10.113, 18.015, 21.346], [7.606, 13.148, 21.346], [12.631, 15.582, 21.346], [12.628, 18.015, 21.346], [6.353, 9.498, 23.126], [8.867, 9.498, 23.126], [8.864, 11.931, 23.126], [8.861, 14.365, 23.126], [8.858, 16.798, 23.126], [11.378, 11.931, 23.126], [11.375, 14.365, 23.126], [11.372, 16.798, 23.126]]}, "structure_relaxed_by_DFT": {"cell_angstrom": [[5.028, 0.0, 0.0], [2.502, 9.734, 0.0], [0.0, 0.0, 28.626]], "elements": ["Ta", "Ta", "Si", "Si", "Ta", "Ta", "Ta", "Ta", "Si", "Si", "Ta", "Ta", "Ta", "Ta", "Si", "Si", "Ta", "Ta", "Ta", "Ta", "Si", "Si", "Ta", "Ta", "Ta", "Ta", "Si", "Si", "Ta", "Ta", "Ta", "Ta", "Si", "Si", "Ta", "Ta", "Cu", "Cu", "Cu", "Cu", "Cu", "Cu", "Cu", "Cu", "Cu", "Cu", "Cu", "Cu", "Cu", "Cu", "Cu", "Cu", "Cu", "Cu", "Cu", "Cu", "Cu", "Cu", "Cu", "Cu", "Cu", "Cu", "Cu", "Cu", "Cu", "Cu", "Cu", "Cu"], "positions_angstrom": [[4.283, 3.185, 5.583], [3.02, 8.052, 5.583], [1.822, 2.457, 5.5], [5.587, 7.324, 5.5], [3.151, 0.211, 6.112], [1.888, 5.078, 6.112], [0.558, 0.839, 7.254], [4.323, 5.706, 7.254], [5.666, 3.444, 7.668], [4.403, 8.31, 7.668], [3.126, 2.754, 7.96], [6.89, 7.62, 7.96], [3.117, 0.24, 9.278], [1.854, 5.107, 9.278], [4.363, 4.405, 9.57], [3.1, 9.272, 9.57], [0.628, 2.134, 9.935], [4.392, 7.001, 9.935], [3.092, 2.758, 11.194], [6.857, 7.624, 11.192], [4.381, 0.499, 11.562], [3.121, 5.362, 11.563], [5.627, 4.666, 11.871], [4.361, 9.534, 11.871], [0.606, 2.152, 13.181], [4.366, 7.02, 13.178], [3.084, 1.45, 13.477], [1.824, 6.318, 13.472], [3.158, 4.049, 13.84], [6.903, 8.92, 13.829], [5.636, 4.688, 15.123], [4.328, 9.567, 15.128], [1.878, 2.412, 15.621], [5.634, 7.262, 15.581], [4.421, 1.682, 15.615], [3.174, 6.552, 15.616], [7.928, 10.611, 17.786], [10.327, 10.744, 17.551], [10.823, 13.712, 16.651], [9.806, 15.564, 17.805], [9.453, 18.549, 16.643], [8.104, 13.124, 17.499], [12.418, 15.543, 17.571], [11.974, 18.052, 17.474], [6.39, 9.474, 19.369], [8.946, 9.457, 19.546], [9.052, 11.936, 19.463], [8.756, 14.34, 19.523], [8.641, 16.844, 19.422], [11.554, 11.951, 19.339], [11.287, 14.309, 19.369], [11.189, 16.778, 19.428], [7.594, 10.703, 21.278], [10.108, 10.703, 21.278], [10.104, 13.136, 21.278], [10.101, 15.57, 21.278], [10.098, 18.003, 21.278], [7.59, 13.136, 21.278], [12.616, 15.57, 21.278], [12.612, 18.003, 21.278], [6.338, 9.486, 23.058], [8.852, 9.486, 23.058], [8.849, 11.92, 23.058], [8.846, 14.353, 23.058], [8.843, 16.786, 23.058], [11.363, 11.92, 23.058], [11.36, 14.353, 23.058], [11.357, 16.786, 23.058]]}, "notes_on_the_results": {"warnings": ["The first layer's atoms have moved sideways against one another by 0.5 Å in rms, so that layer has turned or rearranged under the rest of the film, and the results are for that structure. In PET-MAD this placing takes 3.39 J/m² to part, against a median of 3.39 for all 16."]}, "run_times": ["search of a film's placings with PET-MAD (68 atoms): 43 s on 16 vCPUs (AMD EPYC).", "r²SCAN+rVV10 relaxation of a slab, 5 runs (32 to 68 atoms): 28 to 420 s each on 16 vCPUs (AMD EPYC, Intel Xeon)."]}